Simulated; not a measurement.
{"formula": "Ti3Mn", "space_group": "Immm", "property": "electric field gradients and quadrupole couplings", "method": {"name": "r²SCAN", "program": "dft", "known_error": "In our tests on 74 crystals, 83 quadrupole couplings of various elements lay typically 10% from the measured ones, and within 25% four times in five, though small ones can be far off."}, "notes": ["The gradients are for atoms at rest. Vzz is the tensor's principal value of largest size. A coupling is the size of eQVzz/h, for the isotope's tabulated quadrupole moment Q (Stone, IAEA, INDC(NDS)-0833, 2021). A site's number counts its element's sites in the structure's order."], "caution": "Some of these results are doubtful; see the notes after them.", "structure": {"cell": {"a": 3.047, "b": 4.441, "c": 8.956}, "sites": [["Ti", "2a", 0, 0, 0], ["Ti", "4j", 0.5, 0, 0.2868], ["Mn", "2c", 0.5, 0.5, 0]], "relaxed_in": "r²SCAN", "starting_structure": "a calculated one from the Alexandria database"}, "values": {"sites": {"Ti1": {"Vzz_1e21_V_per_m2": -2.92, "asymmetry": 0.37, "isotope": "49Ti", "quadrupole_coupling_size_MHz": 17.5, "highest_NQR_line_MHz": 3.69}, "Ti2": {"Vzz_1e21_V_per_m2": 3.46, "asymmetry": 0.3, "isotope": "49Ti", "quadrupole_coupling_size_MHz": 20.7, "highest_NQR_line_MHz": 4.39}, "Mn": {"Vzz_1e21_V_per_m2": 3.83, "asymmetry": 0.1, "Vzz_axis": "along c", "isotope": "55Mn", "quadrupole_coupling_size_MHz": 30.6, "highest_NQR_line_MHz": 9.16}}}, "ground_state": {"method": "r²SCAN", "program": "dft", "energy_above_hull_meV_per_atom": 2, "magnetic_order": "none"}, "notes_on_the_results": {"notes": ["By Löwdin's projections, Mn's d orbitals hold 6.09 electrons, and dxy + dx²−y² − (dxz + dyz)/2 − dz² is −0.03, with z along the axis of Vzz. These counts move charge from anions to cations, so they compare only between sites with like neighbours, and to about 0.03 electron. A positive imbalance makes Vzz more positive, but uneven p orbitals, which aren't counted, often outweigh it.", "At Ti1 and Ti2, a coarser mesh of k-points may change the gradient by up to a quarter, or by 0.04 × 10²¹ V/m² where it is small."]}, "run_times": {"this_property": ["r²SCAN single point with electric field gradients, 2 runs (4 atoms): 13 s (6,561 k-points) and 24 s (16,875 k-points) on 16 vCPUs (AMD EPYC).", "r²SCAN single point (4 atoms, 3,645 k-points): 37 s on 4 vCPUs (AMD EPYC).", "Together these used 12 vCPU-minutes."]}}